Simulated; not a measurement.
{"formula": "La2Co3IrP4", "space_group": "P-4m2", "property": "magnetic moments under pressure", "method": {"name": "r²SCAN, from cells of slightly less and more volume with the shape and atoms relaxed, at 0 K", "program": "dft", "known_error": "In our tests of r²SCAN on three strongly magnetic metals, the net moment's fall with pressure was within 12% of the measured one in two of them, but three times too small in YFe₂, and in 29 crystals whose d ln m/d ln V was 1 or more, another meta-GGA found no magnetic order in half, and typically differed by a factor of two in the rest."}, "notes": ["The values leave out spin–orbit coupling.", "The remaining notes are on the crystal's structure and ground state.", "r²SCAN puts the magnetic metals Cr, Fe and Co too low in energy beside many of their compounds, so one that has been made can seem unstable, most of all where that element is among its competing phases.", "r²SCAN can give a metal moments that are too large, or that the real one lacks, and can choose the wrong order."], "structure": {"cell": {"a": 4.081, "c": 9.32}, "sites": [["La", "2g", 0, 0.5, 0.262], ["Co", "1a", 0, 0, 0], ["Co", "2g", 0, 0.5, 0.6064], ["Ir", "1b", 0.5, 0.5, 0], ["P", "1c", 0.5, 0.5, 0.5], ["P", "1d", 0, 0, 0.5], ["P", "2g", 0, 0.5, 0.8641]], "relaxed_in": "r²SCAN", "starting_structure": "a calculated one from the Alexandria database"}, "values": {"log_moment_slope_with_log_volume": 2.75, "hydrostatic_bulk_modulus_GPa": 150}, "ground_state": {"method": "r²SCAN", "program": "dft", "energy_above_hull_meV_per_atom": 54, "magnetic_order": "antiferromagnetic"}, "notes_on_the_results": {"notes": ["With 2% less and more volume (steps of 0.02 in ln V), and the shape and atoms relaxed, in the same magnetic order, the pressure changes by +3.15 and −2.86 GPa, which is a bulk modulus of 150 GPa. Each 1% of volume changes a by 0.33% and c by 0.33%.", "The integral of the spin density's size, which is 0.16 μB per atom, changes by −5.78% when squeezed and by +5.22% when stretched, so d ln m/d ln V is 2.75."]}, "run_times": {"this_property": ["r²SCAN relaxation in a fixed cell, 7 runs (20 atoms, 288 k-points, spin-polarised): from 44 s (2 steps) to 2.0 min (4 steps) on 16 vCPUs (AMD EPYC), summing to 8.6 min."]}}